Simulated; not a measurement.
{"formula": "AgCoF4", "space_group": "Cmmm", "property": "orbital make-up of the electronic states", "method": {"name": "r²SCAN+U (U = 2.3 eV on Co), with Löwdin's projections of the states", "program": "our DFT code", "known_error": "In our tests on eleven compounds of Cr to Ni, VASP's U, which acts on other orbitals than our DFT code's, gave the d states 1 to 9 points more of the valence edge, in one made the lowest empty state another band's, and moved the d states' centre up by up to 0.4 eV and the anion's p down by up to 0.6 in the five where those were compared, while another choice of orbitals often changes a share by 10 to 60% of itself."}, "notes": ["Our DFT code projects the states on free atoms' orbitals, made orthogonal by Löwdin's method, and our own script averages over energy, so counts and shares are approximate.", "A shell's centre is the mean energy of the middle 80% of its filled states, over all its element's atoms, and its marks are the means around their 10% and 90% points. Its count includes its share of the bonds, so a formally empty shell has one too.", "What a shell has below the lowest energy that is counted, as in the 2s bands of N, O and F, is left out, so its count can be short.", "Energies are from the valence-band top, and states are counted down to −12 eV. A shell may have gaps between its marks, so its centre is a mean and needn't be a level. Weight in a distant band can pull a mark far out, and the centre too.", "The U lowers the filled states of the shell that it acts on and raises the empty ones, so these figures depend on its size.", "The shares of the highest filled and the lowest empty state are means over any states that are degenerate with them. Those within 0.3 eV can differ, since a flatter band nearby can outweigh that state.", "The rest of the states lies in shells that aren't named, such as most elements' outer s, or in no orbital, as between the atoms. Most metals' empty p shells aren't projected on, so their neighbours' counts and shares take in part of that weight.", "The remaining notes are on the crystal's structure and ground state.", "In our tests on five chlorides and bromides, the gap in r²SCAN with a U was up to 1.5 eV too narrow. We have tested no fluoride, whose gap may be several eV too narrow.", "r²SCAN+U can choose the wrong magnetic order, or give one to a crystal that really has none."], "caution": "The crystal's structure or ground state is in some doubt; see the notes after the results.", "values": {"filled_shells": {"Ag 4d": {"electrons_per_atom": 9.9, "centre_eV": -0.99, "lower_mark_eV": -3.0, "upper_mark_eV": -0.3}, "Co 3d": {"electrons_per_atom": 6.7, "centre_eV": -5.66, "lower_mark_eV": -7.9, "upper_mark_eV": -2.3}, "F 2p": {"electrons_per_atom": 5.7, "centre_eV": -4.15, "lower_mark_eV": -6.2, "upper_mark_eV": -2.5}}, "shares_within_0.3_eV_of_the_valence_band_top_percent": {"Ag 4d": 76, "F 2p": 20, "Co 3d": 3, "the rest": 1}, "shares_within_0.3_eV_of_the_conduction_band_bottom_percent": {"Co 3d": 81, "F 2p": 14, "Ag 4d": 5, "the rest": 1}, "shares_of_the_highest_filled_state_percent": {"Ag 4d": 76, "F 2p": 22, "Co 3d": 1}, "shares_of_the_lowest_empty_state_percent": {"Co 3d": 89, "F 2p": 11}}, "structure": {"cell": {"a": 7.32, "b": 7.334, "c": 3.09}, "sites": [["Ag", "2a", 0, 0, 0], ["Co", "2c", 0.5, 0, 0.5], ["F", "4h", 0.2501, 0, 0.5], ["F", "4i", 0, 0.3268, 0]], "relaxed_in": "r²SCAN+U (U = 2.3 eV on Co)", "starting_structure": "a calculated one, made by putting other elements into a structure from the Materials Project or the Crystallography Open Database and relaxing it with the learned potential PET-OMat"}, "ground_state": {"method": "r²SCAN+U", "program": "our DFT code", "energy_above_hull_meV_per_atom": 27, "magnetic_order": "antiferromagnetic"}, "notes_on_the_results": {"notes": ["The remaining notes are on the crystal's structure and ground state.", "The crystal lies 27 meV per atom above another structure of this formula, one built by analogy with a form of AgPdF₄, in space group P2_1/c.", "The electrons with a U may settle in several states, and this is the lowest that a search found in this cell."]}, "run_times": {"this_property": ["Our DFT code, r²SCAN+U single point with density of states (12 atoms, 160 k-points, 1,152-point k-mesh for the density of states, spin-polarised): 40 s on 16 vCPUs (AMD EPYC)."]}}